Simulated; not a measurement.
{"formula": "C24H22K2O12P4", "space_group": "P-1", "property": "relaxed structure and formation energy", "method": {"name": "r²SCAN+rVV10", "program": "dft", "known_error": "On molecular and organic crystals with hydrogen in our tests, none with a Hubbard U, it put 14 formation energies 0.1 eV per atom below their measured enthalpies, and made volumes 5% too small, on average. Its competing phases and elements may have used one too. Put on one zero, their energies agreed within 0.13 meV per atom in nine of ten, but about one magnetic run in fifty ended in another state."}, "notes": ["The hull is built from a list of measured and predicted phases of these elements, in the same method. Most of those were relaxed by a learned potential and then loosely by DFT, which in a few left the potential's cell as it was.", "The formation energy leaves out zero-point energy, which matters with so much hydrogen.", "An organic compound can lie far above the hull and still keep, since its bonds change only over high barriers.", "The groups are judged by their atoms' distances, and leave out bonds to metals.", "A label such as H1 counts that element's sites, in the structure's order.", "The formation energy is relative to bcc K, H₂ molecules, graphite, black P (measured enthalpies usually start from red P or else from white P, which lies higher) and O₂ molecules.", "Our list of phases has no other structure of this formula, so none was compared.", "The gap in r²SCAN+rVV10 is typically 20 to 30% too narrow, by our tests."], "structure": {"cell": {"a": 5.765, "b": 7.653, "c": 14.987, "alpha": 78.55, "beta": 88.96, "gamma": 86.38}, "sites": [["K", "2i", 0.2286, 0.2968, 0.0004], ["H", "2i", 0.0023, 0.0421, 0.6868], ["H", "2i", 0.0699, 0.9092, 0.1183], ["H", "2i", 0.0961, 0.5081, 0.7635], ["H", "2i", 0.1228, 0.1171, 0.5281], ["H", "2i", 0.2369, 0.5879, 0.6084], ["H", "2i", 0.2192, 0.1736, 0.4026], ["H", "2i", 0.3488, 0.6494, 0.4846], ["H", "2i", 0.3377, 0.2409, 0.2445], ["H", "2i", 0.4313, 0.5778, 0.8812], ["H", "2i", 0.4506, 0.0525, 0.8787], ["H", "2i", 0.4888, 0.7266, 0.3283], ["C", "2i", 0.0029, 0.5254, 0.291], ["C", "2i", 0.0436, 0.5232, 0.4525], ["C", "2i", 0.0771, 0.5194, 0.6202], ["C", "2i", 0.1729, 0.9947, 0.6668], ["C", "2i", 0.2082, 0.6137, 0.2711], ["C", "2i", 0.2489, 0.6125, 0.4315], ["C", "2i", 0.2427, 0.0365, 0.5764], ["C", "2i", 0.33, 0.657, 0.3425], ["C", "2i", 0.3216, 0.8934, 0.7323], ["C", "2i", 0.3905, 0.1245, 0.385], ["C", "2i", 0.458, 0.1647, 0.2945], ["C", "2i", 0.4624, 0.9776, 0.5482], ["P", "2i", 0.2354, 0.8415, 0.8494], ["P", "2i", 0.3101, 0.6696, 0.1556], ["O", "2i", -0.0106, 0.9083, 0.8611], ["O", "2i", 0.1085, 0.7892, 0.0999], ["O", "2i", 0.2599, 0.6347, 0.8836], ["O", "2i", 0.34, 0.5032, 0.1147], ["O", "2i", 0.4194, 0.916, 0.9046], ["O", "2i", 0.4695, 0.2326, 0.8464]], "relaxed_in": "r²SCAN+rVV10", "before_relaxation": {"source": "a measured one from the Crystallography Open Database", "space_group": "P-1", "cell": {"a": 5.879, "b": 7.778, "c": 15.134, "alpha": 79.08, "beta": 86.61, "gamma": 85.82}, "sites": [["K", "2i", 0.2248, 0.2989, 0.0026], ["H", "2i", 0.0346, 0.0275, 0.6919], ["H", "2i", 0.0748, 0.8762, 0.1184], ["H", "2i", 0.0806, 0.5039, 0.7534], ["H", "2i", 0.1453, 0.0989, 0.5407], ["H", "2i", 0.2121, 0.5782, 0.6043], ["H", "2i", 0.2428, 0.1613, 0.4084], ["H", "2i", 0.3266, 0.6442, 0.4737], ["H", "2i", 0.3488, 0.2265, 0.257], ["H", "2i", 0.4004, 0.6, 0.8814], ["H", "2i", 0.4556, 0.0156, 0.8811], ["H", "2i", 0.4564, 0.7188, 0.3243], ["C", "2i", 0.0025, 0.5267, 0.2927], ["C", "2i", 0.043, 0.5243, 0.452], ["C", "2i", 0.0759, 0.518, 0.6182], ["C", "2i", 0.1827, 0.9895, 0.6719], ["C", "2i", 0.2017, 0.6161, 0.2696], ["C", "2i", 0.2425, 0.6136, 0.4278], ["C", "2i", 0.2488, 0.0314, 0.5815], ["C", "2i", 0.3203, 0.6584, 0.3385], ["C", "2i", 0.3301, 0.8926, 0.7336], ["C", "2i", 0.3899, 0.1212, 0.3884], ["C", "2i", 0.4534, 0.1614, 0.2982], ["C", "2i", 0.464, 0.977, 0.5487], ["P", "2i", 0.2493, 0.841, 0.8515], ["P", "2i", 0.3011, 0.6714, 0.1538], ["O", "2i", 0.0127, 0.9152, 0.8685], ["O", "2i", 0.0983, 0.7775, 0.102], ["O", "2i", 0.2631, 0.6384, 0.8822], ["O", "2i", 0.3454, 0.5048, 0.1147], ["O", "2i", 0.4374, 0.9079, 0.9023], ["O", "2i", 0.4902, 0.2239, 0.8522]]}}, "values": {"formation_energy_eV_per_atom": -0.68, "energy_above_hull_meV_per_atom": 110, "cohesive_energy_eV_per_atom": 5.16, "band_gap_eV": 3.25, "gap_is_direct": false, "least_direct_gap_eV": 3.27, "density_g_per_cm3": 1.81, "volume_Å3_per_atom": 10.11, "magnetic_order": "none", "covalent_groups_of_non_metals_per_formula_unit": {"C12H12O6P2": 1, "C12H10O6P2": 1}, "dimensions_of_bonding": 3, "is_polar": false, "nearest_neighbours_Å": {"H–O": 1.02, "H–C": 1.08, "C–C": 1.38, "P–O": 1.5, "K–O": 2.66}, "neighbours": {"K": "8 O (6 at 2.66 to 2.84 and 2 at 3.28 to 3.35 Å) [2 more O at 3.57 to 3.60 Å]", "H1, H3, H4, H5, H6, H7, H8 and H11": "1 C at 1.08 Å", "H2": "1 O at 1.02 Å, facing 1 O at 1.51 Å (O–H···O 176°)", "H9 and H10": "2 O (1 at 1.06 and 1 at 1.38 to 1.42 Å) (175 to 176° apart)", "C1, C3, C4, C6, C7, C8, C10 and C11": "1 H at 1.08 Å and 2 C at 1.38 to 1.41 Å (C–C–C 120 to 122°)", "C2 and C12": "3 C at 1.40 to 1.48 Å", "C5 and C9": "2 C at 1.39 to 1.40 Å (119° apart) and 1 P at 1.79 to 1.80 Å", "P1 and P2": "3 O at 1.50 to 1.58 Å and 1 C at 1.79 to 1.80 Å", "O1": "1 P at 1.50 Å and 1 K at 2.69 Å", "O2 and O5": "1 H at 1.02 to 1.06 Å, 1 P at 1.56 to 1.58 Å and 1 K at 2.67 to 2.75 Å", "O3": "1 H at 1.06 Å, 1 P at 1.56 Å and 2 K at 2.84 and 3.35 Å", "O4 and O6": "1 H at 1.38 to 1.42 Å, 1 P at 1.51 to 1.52 Å and 1 K at 2.66 to 2.78 Å"}, "shortest_distances_of_other_pairs_Å": {"K–P": 3.5, "K–K": 3.95}, "lowest_mixture_of_other_formulas": [{"formula": "CH4", "space_group": "I-43m", "share_of_atoms": 0.391, "formation_energy_eV_per_atom": -0.258, "structure_is_from": "the Materials Project"}, {"formula": "KHP2O6", "space_group": "P-1", "share_of_atoms": 0.312, "formation_energy_eV_per_atom": -2.206, "structure_is_from": "our own calculations"}, {"formula": "C", "share_of_atoms": 0.297}], "energy_above_that_mixture_meV_per_atom": 110}, "measured": ["Measured at 110 K: a = 5.879 Å, b = 7.778 Å, c = 15.134 Å, α = 79.08°, β = 86.61° and γ = 85.82° (Kinnibrugh et al., Journal of Solid State Chemistry, 2012; COD 1563023). The relaxed volume is 4.5% smaller. In the measured cell, the relaxed fractional coordinates put every atom but H within 0.20 Å of its measured place, and every H within 0.29 Å. A measured place of H is often rough, above all where it was found with X-rays, which hardly see H and put it too near the atom that it is bonded to."], "notes_on_the_results": {"notes": ["DFT reaches this structure both by itself and after a learned potential has taken the relaxation's first steps. No distortion of lower symmetry was looked for, except any that an order of spins or orbitals brings, so the crystal may be unstable against one.", "No moments survive from a start with parallel spins.", "The band gap is indirect, from the zone-boundary point k = (0.5, 0.5, 0) to the zone-boundary point k = (0.5, 0, 0.5). The least direct gap lies at the zone-boundary point k = (0.5, 0.5, 0.5). Here k is in the reciprocal axes of the conventional cell."]}, "run_times": {"relaxation_and_ground_state": ["The learned potential PET-MAD, first guess at the structure, which DFT may not use (64 atoms): 36 s on 4 vCPUs (Intel Xeon).", "r²SCAN+rVV10 single point, 3 runs (64 atoms): from 20 s (18 k-points, spin-polarised) to 33 s (64 k-points) on 16 vCPUs (AMD EPYC), summing to 75 s.", "r²SCAN+rVV10 relaxation, 3 runs (64 atoms): from 13 s (18 k-points, 2 steps) to 40 s (18 k-points, 11 steps) on 16 vCPUs (AMD EPYC), summing to 75 s.", "r²SCAN+rVV10 single point with band energies, 2 runs (64 atoms, 18 k-points): 23 s (bands at 46 k-points) and 35 s (bands at 70 k-points) on 16 vCPUs (AMD EPYC).", "Together these used 58 vCPU-minutes."]}}